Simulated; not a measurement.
{"formula": "CuTiPSe5", "space_group": "P-1", "property": "point defect", "of": {"defect": "N on Se's site", "site": ["Se", "2i", 0.0616, 0.2289, 0.529]}, "method": {"name": "HSE06 supercell at one k-point, with the atoms held where r²SCAN+rVV10 left them after a search in PBEsol, and corrected for its size", "program": "VASP 6.6.1, with our DFT code for the band gap and the permittivities, and pydefect 0.10.1 for the correction"}, "notes": ["Only the nearest neighbours are listed, so longer bonds may be left out.", "The remaining notes are on the crystal's structure and ground state.", "r²SCAN+rVV10 puts Cu's and Ag's filled d levels too high, so such a compound's gap is typically 0.6 to 1.1 eV too narrow, and can close."], "caution": "Some of these results are doubtful; see the notes after them.", "structure": {"cell": {"a": 7.29, "b": 7.202, "c": 15.276, "alpha": 78.32, "beta": 89.96, "gamma": 76.75}, "sites": [["Cu", "2i", 0.0355, 0.3471, 0.3714], ["Cu", "2i", 0.447, 0.732, 0.8628], ["Ti", "2i", 0.2256, 0.4997, 0.4998], ["Ti", "2i", 0.2727, 0.5028, 0.9999], ["P", "2i", 0.0649, 0.2148, 0.1554], ["P", "2i", 0.4636, 0.6578, 0.6478], ["Se", "2i", 0.0088, 0.4596, 0.8848], ["Se", "2i", 0.0616, 0.2289, 0.529], ["Se", "2i", 0.0925, 0.0806, 0.2943], ["Se", "2i", 0.1534, 0.8667, 0.9257], ["Se", "2i", 0.2516, 0.5549, 0.3283], ["Se", "2i", 0.275, 0.4438, 0.6717], ["Se", "2i", 0.3191, 0.1395, 0.0716], ["Se", "2i", 0.4122, 0.8996, 0.7113], ["Se", "2i", 0.4393, 0.7597, 0.4997], ["Se", "2i", 0.4754, 0.612, 0.1003]], "relaxed_in": "r²SCAN+rVV10", "starting_structure": "a guess, made by putting other elements into another crystal's structure, and relaxing or resizing it with learned potentials"}, "values": {"host_band_gap_eV": 0.93, "stable_charges": null, "transition_levels": [{"charges": "+1/0", "above_valence_band_eV": null, "below_conduction_band_eV": null}, {"charges": "0/-1", "above_valence_band_eV": null, "below_conduction_band_eV": null}]}, "ground_state": {"method": "r²SCAN+rVV10", "program": "our DFT code", "energy_above_hull_meV_per_atom": 0, "magnetic_order": "none"}, "notes_on_the_results": {"notes": ["Charges from +1 to −1 were calculated, in a supercell of 96 atoms whose images lie 11.4 Å apart. There, at one mean-value k-point, away from Γ, VASP relaxed eleven defect structures with PBEsol, and then, with r²SCAN+rVV10, the best at each charge that the defect held. A relaxation stops, often at its first step in the second functional, once it is predicted to gain under 4 meV more in the first or 8 meV in the second, and that gain is counted. One that runs out of steps may have up to 50 meV left. The size correction (after Kumagai and Oba) uses a static permittivity of 6.7 to 19.0 by axis, from our DFT code's perturbation theory with r²SCAN. That functional gives this crystal a direct gap of only 0.40 eV, so the permittivity is a rough one, from a coarse k-mesh that avoids the points of high symmetry. Of three sites it is on the one that is lowest at a charge of −1, by 0.01 and 0.75 eV in PBEsol. Its other charges were started only there, and on another site its levels may differ. Of the ten sites that Se has, only three were calculated.", "VASP then ran HSE06 on three of the defect's structures and on the perfect cell, with the atoms held. Those are the states that were stable in r²SCAN or might become so, and the hybrid hasn't tested any other charge. The valence-band top is the perfect cell's highest level, moved by r²SCAN's step from its k-point to the true top, and the gap of 0.9 eV is HSE06's by our DFT code.", "As the Fermi level rises through the gap, the defect's charge seems to go from +1 to 0, then −1. (+1/0) isn't settled: at a charge of 0, not every starting structure settled in the search for a distortion that traps its hole. The charge of +1 may not be stable at all, since the state at a charge of 0 may lie lower. (0/−1) isn't settled: at a charge of 0, not every starting structure settled in the search for a distortion that traps its hole. Whatever that state's energy, the charges +1 and −1 cross 0.12 eV above the valence-band top and 0.81 eV below the conduction-band bottom, so the acceptor level is at least that deep.", "Counting from the valence-band top, the study from r²SCAN+rVV10's energies, in the same gap, has (+1/0) not settled; (0/−1) not settled. Not all of that study's levels are settled.", "At a charge of −1, it has 2 Ti at 1.83 Å and 1 Cu at 2.03 Å, where Se had 1 Cu at 2.38 Å and 2 Ti at 2.48 Å, and lies 0.7 Å off the site. At a charge of +1, it has 2 Ti at 1.83 Å and 1 Cu at 2.03 Å, where Se had 1 Cu at 2.38 Å and 2 Ti at 2.48 Å, and lies 0.8 Å off the site, and 2 Se atoms have moved 0.6 to 0.7 Å off their sites, and two Se have formed a bond of 2.67 Å.", "In HSE06 some of the charge is in a band at a charge of 0, so that state is left out.", "At a charge of +1, HSE06 leaves a force of 0.8 eV/Å, net of any in the perfect cell, on an atom, so that state might gain up to some tenths of an eV by relaxing.", "These further numbers aren't settled. A state at a charge of 0 isn't counted, since some of the charge is in a band. If it is counted, then by HSE06's own states, at +1, 0 and −1, the metastable (0/−1) lies 0.12 eV above the valence-band top. The energy of a hole in a wide orbital depends on the cell. At its one k-point, the perfect crystal's highest filled level lies 0.09 eV below the valence-band top, and the hole gains up to 0.06 eV by exchange with itself."], "on_the_method": {"known_error": "Only two deep acceptors' levels were checked, which were 0.06 and 0.13 eV deeper than measured."}}, "run_times": {"this_property": ["Our DFT code, r²SCAN single point, 2 runs (32 atoms): 12 s (16 k-points) and 31 s (60 k-points) on 16 vCPUs (AMD EPYC).", "Our DFT code, r²SCAN single point with band energies, 3 runs (32 atoms): from 21 s (24 k-points, bands at 4 k-points) to 87 s (36 k-points, bands at 134 k-points) on 16 vCPUs, summing to 2.4 min.", "Our DFT code, HSE06 single point with band energies (32 atoms, 12 k-points, bands at 2 k-points): 5.8 min on 32 vCPUs (Intel Xeon).", "Our DFT code, HSE06 single point (32 atoms, 12 k-points): 4.2 min on 32 vCPUs (Intel Xeon).", "Our DFT code, r²SCAN DFPT permittivity and Born charges with their ground state (32 atoms, 12 k-points): 32 min on 16 vCPUs (AMD EPYC).", "Our DFT code, r²SCAN DFPT Γ-point phonons with their ground state (32 atoms, 12 k-points): 2.6 min on 16 vCPUs (AMD EPYC).", "pydefect, finite-size charge corrections, 22 runs: 2 to 4 s each on 4 vCPUs, summing to 56 s.", "Its runs, timed or not, include those on the perfect crystal, and the semilocal search for the defect's structures."]}}